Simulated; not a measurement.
{"formula": "Ba2CaSbO6", "space_group": "R-3", "property": "plasma frequency and Fermi velocity", "method": {"name": "r²SCAN", "program": "The DFT code and BoltzTraP2 26.3.1", "known_error": "In our tests on 28 metals, its plasma frequencies missed the measured ones by 13% in the median and were mostly too high, most of all in the magnets Fe and FeSn, at 1.7 and 2.6 times the measured."}, "notes": ["BoltzTraP2 interpolated the bands from 568 irreducible k-points. The sums over the Fermi surface are at 300 K, without spin–orbit coupling. The plasma frequency is Drude's, unscreened. All electrons are taken to have one mean free path λ, which isn't calculated. Correlations that make electrons heavier are left out.", "These are the figures of the magnetic order that is given, and can change much with that order.", "The remaining notes are on the crystal's structure and ground state.", "r²SCAN can give a metal moments that are too large, or that the real one lacks, and can choose the wrong order."], "caution": "The crystal's structure or ground state is in some doubt; see the notes after the results.", "values": {"plasma_frequency_eV": 1.45, "rms_fermi_velocity_1e5_m_per_s": 1.45, "resistivity_times_mean_free_path_1e-16_ohm_m2": 36.6, "lowest_plasma_frequency_eV": 1.45, "highest_plasma_frequency_eV": 1.47, "resistivity_times_mean_free_path_along_best_axis_1e-16_ohm_m2": 36.0, "resistivity_times_mean_free_path_along_worst_axis_1e-16_ohm_m2": 36.9, "spin_polarisation_of_current_percent": -100}, "structure": {"cell": {"a": 6.007, "c": 14.691}, "sites": [["Ba", "6c", 0, 0, 0.25], ["Ca", "3a", 0, 0, 0], ["Sb", "3b", 0, 0, 0.5], ["O", "18f", 0.0231, 0.4976, 0.2443]], "relaxed_in": "r²SCAN", "starting_structure": "a calculated one from the Open Quantum Materials Database"}, "ground_state": {"method": "r²SCAN", "program": "dft", "energy_above_hull_meV_per_atom": 31, "magnetic_order": "ferromagnetic"}, "notes_on_the_results": {"notes": ["The plasma frequency is 1.45 eV in the ab plane and 1.47 along c, with a root mean square of 1.45.", "The resistivity times λ is 36.9 × 10⁻¹⁶ Ω m² in the ab plane and 36.0 along c, with a harmonic mean of 36.6.", "The mean plasma frequency is 0.01 eV for the majority spin and 1.45 eV for the minority spin, which add in squares. In these sums the two spins have 0.00 and 0.59 states per eV and atom. With one relaxation time, the current's spin polarisation is 100%, in favour of the minority spin.", "The remaining notes are on the crystal's structure and ground state.", "The crystal's carriers and moments are those of holes in its anions' p bands. A functional without exact exchange spreads such holes too far, and so can a hybrid on the same symmetric structure. A real crystal would probably trap them, on single anions or in bonds between two, and not be a magnetic metal."]}, "run_times": {"this_property": ["r²SCAN single point with band energies, 5 runs (10 atoms, 8×8×8 k-mesh, spin-polarised): from 17 s (bands at 226 k-points) to 47 s (bands at 568 k-points) on 16 vCPUs (Intel Xeon), summing to 2.5 min.", "BoltzTraP2, band interpolation and Boltzmann transport, 3 runs (10 atoms, 9 bands): from 5 s (90 irreducible k-points) to 6 s (568 irreducible k-points) on 4 vCPUs (AMD EPYC), summing to 16 s.", "Together these used 41 vCPU-minutes."]}}